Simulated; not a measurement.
{"formula": "C6H8FeKN3O10", "space_group": "P2/c", "property": "band gap", "method": {"name": "HSE06, without phonons or spin–orbit coupling", "program": "dft", "known_error": "In our tests on 44 magnetic insulators of 3d metals, HSE06 missed the measured gap, mostly an edge of absorption, by 0.7 eV on average, and was usually too wide."}, "notes": ["Whether the gap is direct is judged in the zone of the magnetic cell, which is twice as large as the crystal's primitive cell and folds its bands.", "The remaining notes are on the crystal's structure and ground state.", "r²SCAN+U+rVV10 can choose the wrong magnetic order, or give one to a crystal that really has none."], "values": {"band_gap_eV": 1.56, "gap_type": "direct", "least_direct_gap_eV": 1.56, "sizes_of_the_largest_moments_within_atomic_spheres_μB": {"Fe": 3.58}}, "structure": {"cell": {"a": 6.964, "b": 8.782, "c": 10.101, "beta": 106.57}, "sites": [["K", "2e", 0, 0.06, 0.25], ["Fe", "2f", 0.5, 0.929, 0.25], ["C", "2f", 0.5, 0.2176, 0.25], ["C", "2f", 0.5, 0.3892, 0.25], ["C", "4g", 0.2844, 0.2952, 0.8973], ["C", "4g", 0.3972, 0.39, 0.8189], ["O", "4g", 0.1123, 0.288, 0.4363], ["O", "4g", 0.1982, 0.3631, 0.971], ["O", "4g", 0.2459, 0.0461, 0.5782], ["O", "4g", 0.2941, 0.1526, 0.8776], ["O", "4g", 0.4007, 0.149, 0.3178], ["N", "2f", 0.5, 0.6905, 0.25], ["N", "4g", 0.3911, 0.4598, 0.3212], ["H", "4g", 0.007, 0.3359, 0.468], ["H", "4g", 0.1963, 0.3646, 0.4107], ["H", "4g", 0.2053, 0.1426, 0.525], ["H", "4g", 0.2686, 0.03, 0.013]], "relaxed_in": "r²SCAN+U+rVV10 (U = 2.5 eV on Fe)", "starting_structure": "a measured one from the Crystallography Open Database"}, "ground_state": {"method": "r²SCAN+U+rVV10", "program": "dft", "energy_above_hull_meV_per_atom": 115, "band_gap_eV": 1.07, "magnetic_order": "antiferromagnetic"}, "run_times": {"this_property": ["HSE06 single point with band energies, 2 runs (116 atoms, 5 k-points, bands at 1 k-point, spin-polarised): 1.9 to 2.0 min each on 32 vCPUs (AMD EPYC).", "PBEsol+U single point, 2 runs (116 atoms, 3 k-points, spin-polarised): 13 s each on 16 vCPUs (AMD EPYC).", "PBEsol+U search for the lowest filling of the orbitals (116 atoms, 3 k-points, spin-polarised, light settings): 1.7 min on 16 vCPUs (AMD EPYC).", "Together these used 2.7 vCPU-hours."]}}